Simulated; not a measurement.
{"film": "amorphous In–Ga–Zn oxide (In:Ga:Zn = 10:1:1)", "defect": "a doubly ionised oxygen vacancy", "series": "Oxygen vacancies in whole cells of amorphous In–Ga–Zn oxides, from film to film", "method": "Plane-wave PAW DFT in our DFT code, at the one k-point (¼, ¼, ¼) and at the film's own fixed lattice. r²SCAN found the structures, with the middle of a smooth cutoff at 330 eV in the searches and then at 540 eV. HSE06, DD-PBE0 and HISS are single points at those structures, at 510 eV. DD-PBE0 has 1/ε∞ = 0.25 of exact exchange, by the film's calculated ε∞, and HISS is a double range-separated hybrid. An even number of electrons was relaxed without spin, and then tested for a lower magnetic state in r²SCAN, but not in the hybrids. \"HSE06, relaxed\" has each structure converged again in HSE06. The search alone was at the k-point (½, ½, ½). A site is named by the metals about its O in the perfect film. A vacancy's site is the O's place that is left over when all O are matched to those by the least movement. The vacancy was relaxed at every O, and again with each near O halfway into it. Further starts came from a learned potential, which relaxed nine hard shakes at every O, and annealed the 16 lowest sites for 16 ps at up to 900 K. The neutral vacancy was relaxed at every O and about the lowest ionised forms, with metals drawn together, but had no anneal of its own, which may raise the level. A neutral form counts only if it keeps its electrons, though one that gives them to the conduction band may lie lower. A minimum or a hop wasn't kept if its atoms that move over 0.5 Å (16 or more, for a neutral form) form a chain across the cell, and so join their own images. A glass can relax for good when it's disturbed. So at low or limiting minima the defect was undone and the film relaxed, and any gain of over 0.05 eV was added back there, and at each minimum that is nearer to that film than to the first. That test can miss a gain, so a low site may still owe some of its depth to one. It can also find a gain that a form hadn't taken, which puts that form too high. A vacancy's O was put back in its own place and in other holes, 24 of them for the lowest sites. A minimum's chain across the cell was counted from the first film. But once the search had ended, up to two refused minima of charge +2 were tested further, if they lay over 0.05 eV under the lowest and had no chain as counted from a film that had relaxed for good. Each was kept if it stayed that low after more tests for a gain, and also after allowing for its change against plain vacancies in a cell four times as large. A gain that those tests found was also added back at any kept minimum that is nearer to its film than to every earlier one. The table's energies are r²SCAN single points at 540 eV on the search's structures. An O's lowest minimum may also be one that the search for hops came upon, and the low sites were searched hardest. The cell's lowest were relaxed again at 540 eV. A linear fit of ours, of the hybrids' energies to interatomic distances, then picked any further minima of charge +2 that a hybrid might put under the lowest, and up to three of those were converged too. One was passed over if it lay in another relaxed film, or if its own or a neighbour's undoing showed a gain in r²SCAN, or by that fit one of over half its depth in a hybrid. No value is the fit's. A formation energy has the Fermi level at the same method's conduction edge, with the atoms at rest, counts O from ½O₂ and H from ½H₂, and has Kumagai and Oba's correction for a charge's images, as the mean over the cell's converged structures at that charge. The level is the Fermi level at which the lowest forms that were found at the two charges tie, wherever they lie in the cell. It's counted from that edge, so one in the gap is negative. Lengths, charges and harmonic wavenumbers are r²SCAN's. In, Ga and Zn count as bonded to O within 2.65, 2.35 and 2.5 Å, and to H within 2.45, 2.2 and 2.25. A bond to O is broken or made if it passes that by 0.15 Å on both sides.", "film's_making": "The film is modelled by 7 cubic, periodic and stoichiometric cells of 177 atoms, with no surface and no hydrogen of their own. A learned potential cooled each from a melt, at 30 K/ps from 1,900 to 700 K, at no pressure. Most compositions were cooled more slowly, but those like this one then tend to crystallise. 1 more of this film's cells was dropped for beginning to crystallise. r²SCAN relaxed the cells to zero pressure, though a cube keeps a shear stress of about 1 GPa, and aged them: it put a vacancy (neutral, and +2) or a proton at each O, or a hydride beside each metal atom, relaxed, undid that and relaxed again, and kept any form that was over 0.04 eV lower with no O–O or metal–metal bond. A wider search can still find lower ones. A sputtered or ALD film isn't made so, and its structure may differ.", "known_errors": "In six cells of different compositions, r²SCAN's search for the ionised vacancy went on with more starts at every O, about 65% more hops and a longer anneal at 1,000 K, which lowered the lowest site in two, by 0.05 and 0.15 eV (2 and 10% of the long-range barrier). None of those cells was of lowered density. A minimum that is nearer to several relaxed films than to the first takes the greatest of their gains, which may be too much. At the search's own sites every method takes r²SCAN's gain, which the lowest has in about a third of the cells. Some of a site's depth in a hybrid may be a gain of the film's that r²SCAN lacks. The remaining tests were of defects at single sites in such films. Forms in five compositions were relaxed again in cells eight times as large, in r²SCAN at the lower cutoff and with no new search. Some bare vacancies then gave their electrons to the band, and fell by 0.4 to 1.5 eV (30% of r²SCAN's gap or more), so the small cell can hold forms that a film wouldn't. They were all three neutral ones whose filled level lay within 0.3 eV of the conduction edge, three of 13 from there to 0.7, and seven of nine at +1 within 0.6, but none of 13 deeper forms. With electrons kept at the defect, 39 levels moved by 0.05 eV (root mean square; 4% of that gap), and 81 formation energies by 0.06, but 20 others, in which more than five atoms move over 0.5 Å, by 0.18 (15%). At the same structures, 16 r²SCAN levels differed in VASP by 0.04 eV, and 40 formation energies by 0.07 (root mean squares; 3 and 5% of the gap). From each method's conduction edge, 29 levels lay on average 0.57 eV higher in r²SCAN than in the RPA with G₀W₀'s edge, and 0.40 higher in HSE06 (19 and 14% of G₀W₀'s gap). DD-PBE0's and HISS's differed from the RPA's by 2 and 5% of it (root mean squares), though their gaps are 17% wider.", "lab_check": "We found no measured thermodynamic level or formation energy of this defect in an amorphous film, so those and their trends with composition are unchecked. In crystalline ZnO, each method makes the vacancy deep, with no stable +1 charge, as is observed. Its filled level's depth there was 32% (1.0 eV) less than its absorption peak's energy in HSE06, which misses our bar of 0.8 eV, and 9 to 11% less in DD-PBE0 and HISS. With no bar set, 53 neutral vacancies' filled levels in amorphous InGaZnO₄ were compared with the mean optical depths of states in two sorts of transistor, which were put down to vacancies only by comparison with DFT. On average HSE06's were 17 and 31% too shallow, DD-PBE0's 36 and 13% too deep, and HISS's within 15%. HSE06's gap of amorphous InGaZnO₄ is 21% under measured ones, and DD-PBE0's and HISS's are 8 to 9% over.", "cell": {"name": "cell 7", "atoms": "In60 Ga6 Zn6 O105", "side_Å": 13.43, "film's_density_g/cm³": 6.57, "defects_per_cm³": "4e+20"}, "table_in_r²SCAN": {"columns": "the O that was taken out and its metals; after a plain relaxation, the O whose place is vacant, the furthest move of an atom in Å and the energy; and the energy of the lowest minimum that was found with the first O's place vacant. Energies are in eV, over the table's lowest.", "rows": ["72 In3 72 0.9 1.84 1.84", "73 In3Zn 73 0.7 1.83 1.78", "74 In3Ga 74 1.1 1.78 1.78", "75 In2GaZn 75 1.0 2.77 2.77", "76 In4 76 0.8 2.25 2.10", "77 In4 77 0.4 1.89 1.61", "78 In4 175 2.3 0.19 0.75", "79 In3 79 1.5 1.15 0.78", "80 In3Zn 80 0.9 1.53 1.53", "81 In3Ga 81 2.1 1.43 1.43", "82 In3 82 0.9 1.88 1.88", "83 In3Zn 83 0.8 1.65 1.65", "84 In3Zn 84 1.0 0.95 0.88", "85 In4 85 0.6 2.48 2.48", "86 In3 86 1.3 1.01 0.94", "87 In3 87 1.0 2.12 2.12", "88 In2Ga 88 0.5 2.83 2.82", "89 In2Ga 89 1.1 1.10 0.31", "90 In3 90 0.9 1.08 1.06", "91 In3 160 2.2 0.23 none", "92 In4 92 0.7 1.51 1.51", "93 In4 93 0.8 1.82 1.82", "94 In3 94 0.6 1.19 0.48", "95 In3Ga 175 1.8 0.19 0.87", "96 In3Ga 96 0.6 1.98 1.75", "97 In2Ga 97 0.6 2.58 2.43", "98 In4 98 0.6 1.46 1.46", "99 In4 99 0.6 1.68 1.67", "100 In2Ga 100 0.9 1.11 1.02", "101 In2Zn 101 0.7 2.48 2.48", "103 In2GaZn 103 1.3 1.40 1.13", "104 In2Ga 104 0.7 1.65 1.60", "105 In3 105 0.5 2.06 1.72", "106 In2Ga 175 2.2 0.31 1.38", "107 In4Zn 107 0.7 1.53 1.49", "108 In3Zn 108 0.9 1.99 1.99", "109 In4 109 1.0 1.91 1.57", "110 In4 79 1.6 0.78 1.25", "111 In4 111 1.1 1.20 0.98", "112 In4 112 0.5 1.31 1.31", "113 In3 113 0.9 0.91 0.91", "114 In4 114 0.7 1.91 1.91", "115 In3Zn 115 1.2 1.88 1.74", "116 In3Ga 116 0.7 2.13 2.13", "117 In4 129 2.0 0.38 none", "118 In4 118 0.9 1.68 1.68", "120 In4 120 1.0 1.09 1.09", "121 In4 121 0.5 1.57 1.57", "122 In3 122 0.6 2.65 2.65", "123 In3Zn 123 0.8 2.09 2.09", "124 In2Ga 124 1.1 2.15 2.15", "125 In3 125 0.5 1.43 1.42", "126 In3Ga 126 0.6 1.88 1.41", "127 In3 127 1.2 1.92 1.80", "128 In2Ga 128 1.3 2.89 2.89", "129 In4 129 1.1 1.87 0.29", "130 In3Zn 130 1.3 1.00 0.86", "131 In4 131 0.5 1.27 1.27", "132 In4 136 2.0 0.86 0.29", "133 In4 111 2.5 0.98 2.18", "134 In4 134 0.6 3.04 3.04", "135 In4 135 1.3 1.64 1.50", "136 In3 136 1.1 0.86 0.38", "139 In3 139 0.9 0.20 0.20", "140 In2GaZn 140 0.6 2.65 2.65", "141 In3 141 0.7 1.73 1.73", "142 In3 142 1.3 1.56 1.56", "143 In2Ga 143 1.1 1.69 1.65", "144 In2Ga 144 1.0 1.29 1.29", "145 In3 145 0.9 0.82 0.82", "146 InGaZn 146 1.5 1.56 1.56", "147 In3 147 1.4 1.65 1.65", "148 In3 148 0.8 0.28 0.28", "149 In4 149 1.1 1.62 1.62", "150 In4 150 1.1 1.17 1.17", "151 In4 151 1.0 1.14 1.12", "152 In3 152 0.5 2.07 2.07", "153 InGaZn 153 0.6 1.00 0.91", "154 In2Ga 154 0.7 1.96 1.96", "155 In4 155 0.9 0.18 0.18", "156 In3Zn 156 0.7 2.28 2.28", "157 In3Zn 157 1.2 2.66 2.66", "158 In3 158 1.1 2.23 1.61", "159 In4 159 0.6 1.04 0.98", "160 In3Zn 160 1.3 0.22 0.22", "161 In2Zn 161 1.1 1.57 1.22", "162 In4 162 0.5 2.69 2.11", "163 In4 163 0.4 1.39 1.22", "164 In4 164 0.6 1.19 1.13", "165 In3Zn 165 0.9 1.38 1.00", "166 In3 166 0.8 1.67 1.67", "167 In4 167 0.4 2.23 2.23", "168 In3Zn 168 0.8 1.56 1.52", "169 In3Zn 174 2.2 1.76 none", "170 In4 111 2.4 1.20 none", "171 In3Zn 100 2.6 1.49 1.87", "172 In3 172 1.0 1.61 1.61", "173 In4 173 0.4 1.10 1.07", "174 In3 174 1.3 1.74 1.60", "175 In2Ga 175 0.8 0.31 0.00", "176 In4 176 0.9 2.96 2.96"], "after_a_plain_relaxation": {"mean_eV": 1.56, "standard_deviation_eV": 0.67, "mean_by_metals_eV": {"In3": "1.44 at 25 sites", "In4": "1.51 at 35 sites", "In3Ga": "1.56 at 6 sites", "In3Zn": "1.62 at 15 sites", "In2Ga": "1.65 at 12 sites", "In2GaZn": "2.20 at 4 sites"}}}, "O_whose_plain_relaxation_failed_or_spanned_the_cell": {"In2Ga": 1, "In4": 1, "In3Ga": 1}, "cell's_gap_eV": {"r²SCAN": 1.16}, "lowest_at_charge_+2": [{"site": "O 175 (In2Ga)", "its_metals_in_the_perfect_film_(and_how_many_O_each_has)": "Ga at 1.89 Å (5 O), In at 2.08 Å (5 O), In at 2.12 Å (6 O)", "film's_change": {"furthest_move": "O by 1.46 Å", "move_over_0.5_Å": "5 O and 1 Zn", "bonds_broken": "4 In–O and 1 Zn–O", "bonds_made": "4 In–O and 1 Zn–O"}, "formation_energy_eV": {"r²SCAN": 1.13}}, {"site": "O 175 (In2Ga)", "its_metals_in_the_perfect_film_(and_how_many_O_each_has)": "Ga at 1.89 Å (5 O), In at 2.08 Å (5 O), In at 2.12 Å (6 O)", "film's_change": {"furthest_move": "O by 1.50 Å", "move_over_0.5_Å": "18 O, 3 In and 1 Ga", "bonds_broken": "11 In–O, 1 Ga–O and 2 Zn–O", "bonds_made": "9 In–O and 1 Ga–O"}, "formation_energy_eV": {"r²SCAN": 1.17}}], "lowest_at_charge_0,_from_225_starts": [{"site": "O 147 (In3)", "trapped_electrons": {"of_the_highest_filled_level": "In with 3 O has 23% (and gains 0.71 e), In with 4 O has 15% (and gains 0.43 e)", "closest_of_those_metals": "In–In at 2.86 Å, against 3.47 in the perfect film"}, "film's_change": {"furthest_move": "O by 0.77 Å", "move_over_0.5_Å": "1 O and 2 In", "bonds_broken": "2 In–O"}, "atoms_within_3.5_Å_xyz": "In 1.69 0.42 -0.37; In -0.90 1.64 -0.33; O 1.43 -1.55 -1.37; In -0.26 -2.57 -0.62; O -2.10 -1.52 -1.00; O 2.93 -0.70 0.91; O 2.15 2.11 0.98; O -2.34 -0.71 2.21; O -2.01 1.58 -2.20; O -2.89 1.83 0.34", "formation_energy_eV": {"r²SCAN": 2.52}}, {"site": "O 147 (In3)", "trapped_electrons": {"of_the_highest_filled_level": "In with 3 O has 23% (and gains 0.69 e), In with 4 O has 15% (and gains 0.44 e)", "closest_of_those_metals": "In–In at 2.85 Å, against 3.47 in the perfect film"}, "film's_change": {"furthest_move": "O by 0.73 Å", "move_over_0.5_Å": "1 O and 1 In", "bonds_broken": "1 In–O", "bonds_made": "2 In–O"}, "atoms_within_3.5_Å_xyz": "In 1.69 0.42 -0.38; In -0.88 1.65 -0.27; O 1.42 -1.55 -1.38; In -0.32 -2.51 -0.59; O -2.07 -1.43 -1.08; O 2.94 -0.68 0.89; O 2.16 2.15 0.94; O -2.01 1.55 -2.11; O -2.85 1.67 0.50; O -2.29 -0.82 2.41", "formation_energy_eV": {"r²SCAN": 2.55}, "notes": ["Converging it again in HSE06 moved an atom by 0.7 Å, to another structure, whose energy is the one given."]}], "level_(+2/0)_from_the_conduction_edge_eV": {"r²SCAN": 0.69}, "methods_agree_on_its_sign": true, "notes": ["The defect was undone at 55 minima of charge +2, and gains of up to 1.63 eV were added back at 92 of all 439.", "In the search's r²SCAN a refused minimum lay 0.24 eV (21% of the long-range barrier) under the lowest site, in a film that had relaxed for good, with the gain that was then known added back. It wasn't kept, as its own or a neighbouring minimum's test found a still lower film, though it may not have taken all that gain.", "In the search's r²SCAN a refused minimum lay 0.12 eV (10% of the long-range barrier) under the lowest site, in a film that had relaxed for good, with the gain that was then known added back. It wasn't kept, as its own or a neighbouring minimum's test found a still lower film, though it may not have taken all that gain."], "run_times": ["rough r²SCAN relaxations of a search, in our DFT code, 45 runs (176 atoms): 59 to 766 s each on 8 vCPUs (AMD EPYC, Intel Xeon).", "rough r²SCAN relaxations of a search, in our DFT code, 76 runs (176 to 177 atoms): 9 to 75 s each on one H200.", "relaxations with a learned potential, and not DFT, 2 runs (176 atoms): 95 to 113 s each on one shared H100.", "anneals by molecular dynamics, and relaxations with a learned potential, and not DFT, 2 runs (176 atoms): 317 to 413 s each on one shared H100.", "r²SCAN single points at the search's sites, with the search for lower states, in our DFT code, 7 runs (176 atoms): 17 to 128 s each on one H200.", "r²SCAN relaxation and single point, in our DFT code, 10 runs (176 to 177 atoms): 12 to 30 s each on one H200.", "single points in HSE06, DD-PBE0, HISS, with the search for lower states, in our DFT code, 20 runs (176 to 177 atoms): 40 to 59 s each on one H200.", "HSE06 relaxation and single point, in our DFT code, 10 runs (176 to 177 atoms): 22 to 34 s each on one H200.", "single points in r²SCAN, HSE06, DD-PBE0, HISS, with the search for lower states, in our DFT code (177 atoms): 148 s on one H200.", "single points in HSE06, with the search for lower states, in our DFT code (177 atoms): 44 s on one H200.", "the whole cell's rough r²SCAN force constants, by finite differences, in our DFT code, 18 runs (176 atoms): 137 to 211 s each on one H200.", "r²SCAN saddle search and single point, in our DFT code, 10 runs (176 atoms): 13 to 23 s each on one H200.", "HSE06 saddle search and single point, in our DFT code, 10 runs (176 atoms): 31 to 47 s each on one H200.", "the molecule O₂ in each method, in our DFT code (2 atoms): 82 s on one H200.", "r²SCAN relaxation and single point, in our DFT code, 3 runs (176 atoms): 311 to 639 s each on 8 vCPUs (Intel Xeon).", "single points in HSE06, DD-PBE0, HISS, with the search for lower states, in our DFT code, 9 runs (176 atoms): 42 to 53 s each on one H100.", "HSE06 relaxation and single point, in our DFT code, 3 runs (176 atoms): 25 to 30 s each on one H100.", "r²SCAN saddle search and single point, in our DFT code, 6 runs (176 atoms): 251 to 368 s each on 8 vCPUs (AMD EPYC, Intel Xeon).", "HSE06 saddle search and single point, in our DFT code, 6 runs (176 atoms): 32 to 54 s each on one H100.", "the whole cell's rough r²SCAN force constants, by finite differences, in our DFT code, 6 runs (176 atoms): 156 to 177 s each on one H100."]}